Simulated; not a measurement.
{"material": "amorphous HfO₂", "defect": "interstitial F", "method": "These results are calculated by density functional theory, in the hybrid HSE06 unless a key names another functional. The film is modelled by 6 periodic cells, with no surface, which were chosen from 12 for a low energy and a wide gap. First the learned potential PET-MAD-S 1.6 quenched them from the melt at about 70 K/ps, with springs to keep hot anions from pairing. r²SCAN then aged each by keeping whichever of over 100 local disturbances lowered it, and r²SCAN+rVV10 relaxed it to zero stress. Plain r²SCAN then relaxed its atoms once more. Each site is a random hollow of a cell. The film only relaxes about the defect, and isn't melted or annealed with it, so an impurity that was there during growth may be bonded otherwise. The search can move the defect by a bond or more, and to another place at each charge. Our plane-wave PAW DFT code relaxed each charge at fixed volume and spin, first in r²SCAN (500 eV) from distorted starts and from the neighbouring charges' structures, and then in HSE06 (450 eV) from the best of those, at Γ. Spin–orbit coupling and zero-point motion are left out. Charged cells have Kumagai and Oba's correction, and vertical levels that of Gake et al., both in our own code, with the film's dielectric constants from perturbation theory in r²SCAN, at Γ in one to three of its cells.", "known_error": "In our tests, mostly on vacancies, H and main-group guests in oxides and nitrides, a site's thermodynamic level in HSE06 moved by 0.05 eV in VASP at the same structures (root mean square), by 0.2 in a cell four times as large, and by 0.2 with 60% more starts, which moved a mean of six sites by 0.1. Most hardly moved, and a few by 1 eV or more. Those starts moved HSE06's vertical levels by 0.4 eV, and formation energies in both HSE06 and r²SCAN by 0.2, apart from two sites in Si₃N₄. Where we compared them, HSE06's gaps of such cells lay from about 1.5 eV under measured ones (SiO₂ and AlN) to about 1 over (Nb₂O₅), so whether a level near an edge is in a real film's gap isn't settled.", "check_against_measurements": "In HSE06, eleven vertical levels in amorphous oxides were 0.9 eV from measured absorption, photoemission and detrapping energies (root mean square), which misses our bar of 0.6, though an absorption also has the attraction that these leave out. The error in a change was 1.2 eV, against 2.1 for predicting none. HSE06's thermodynamic levels in two silicate glasses failed against redox potentials in melts: under 80% of pairs were in order, and changes were worse than predicting none. A melt compensates each charge and these cells don't, and the errors follow the defect's charge, by about 1 eV for each unit.", "definitions": "A level is the Fermi level at which two relaxed charges are equal in energy, whatever barrier lies between them. A vertical level keeps the atoms of its first charge, and has no attraction between electron and hole. Each method's edges are its own highest filled and lowest empty levels of the same cell with nothing added. They can be tail states, and they and the film's own traps can lie on the miscoordinated atoms that a fast quench leaves. U is the level at which a charge gains an electron less that at which it loses one. It is given only at sites where every carrier is on or beside the defect, so its mean needn't be the difference of the mean levels. A carrier counts as spread if under about half of it lies in a sphere of 15 atoms' volume. So small a cell can't hold a shallow, hydrogen-like state. A state with no unpaired electron is spin-restricted. Each method has its own state of each charge, which is the lowest that it found, except that one with a spread carrier has to be 0.7 eV lower to count, and one with a carrier trapped elsewhere 0.5 eV. Charges that weren't tried can be lower, as the film itself can trap further carriers. A bond is any contact within 0.45 Å of the covalent radii's sum that no third atom bridges at over 80°. Formation energies have the Fermi level at the method's own valence edge, and exchange atoms with F₂ molecules. They leave out what the glass itself gained, where undoing the defect shows a gain. An atom's spin or share is that in its Voronoi cell.", "charges_tried": ["0", "−1"], "site": "1 of 6", "place_angstrom": [5.28, 9.62, 5.86], "the_host_cells_atoms_by_number_of_bonds_in_r2scan": {"Hf": {"6": 14, "7": 14, "8": 8}, "O": {"2": 1, "3": 41, "4": 29, "5": 1}}, "structure_before_relaxing_made_from_the_r2scan_host": {"lattice_angstrom": [[10.566, 0.143, -0.157], [0.142, 10.863, -0.103], [-0.16, -0.101, 11.085]], "positions_angstrom": {"Hf1": [2.83, 9.88, 4.2], "Hf2": [1.1, 7.46, 5.82], "Hf3": [1.39, 3.92, 6.67], "Hf4": [3.85, 0.9, 6.82], "Hf5": [7.63, 8.93, 0.02], "Hf6": [0.51, 0.97, 2.54], "Hf7": [5.43, 5.91, 0.82], "Hf8": [6.88, 2.79, 9.57], "Hf9": [0.2, 3.37, 9.79], "Hf10": [7.76, 5.95, 9.0], "Hf11": [4.7, 8.28, 9.58], "Hf12": [6.27, 1.46, 5.02], "Hf13": [2.4, 4.17, 1.29], "Hf14": [4.3, 10.54, 1.34], "Hf15": [9.91, 8.02, 3.05], "Hf16": [9.15, 10.54, 5.29], "Hf17": [3.37, 2.3, 9.87], "Hf18": [4.66, 7.24, 6.59], "Hf19": [7.89, 0.35, 2.36], "Hf20": [9.37, 0.56, 10.02], "Hf21": [6.86, 10.21, 8.13], "Hf22": [10.09, 8.23, 8.78], "Hf23": [8.76, 3.55, 6.16], "Hf24": [6.33, 8.5, 3.11], "Hf25": [0.06, 4.59, 3.46], "Hf26": [2.98, 2.38, 4.25], "Hf27": [1.3, 10.69, 7.79], "Hf28": [5.25, 2.62, 1.64], "Hf29": [8.43, 3.65, 1.19], "Hf30": [0.07, 6.25, 0.44], "Hf31": [7.87, 7.48, 5.91], "Hf32": [2.57, 5.91, 9.0], "Hf33": [5.49, 4.24, 6.86], "Hf34": [1.37, 9.25, 11.39], "Hf35": [6.95, 5.21, 3.91], "Hf36": [3.57, 5.76, 3.68], "O37": [3.37, 9.23, 10.92], "O38": [9.57, 8.49, 5.09], "O39": [4.22, 0.54, 4.81], "O40": [8.63, 4.25, 3.15], "O41": [2.27, 2.12, 6.36], "O42": [9.65, 5.28, 9.69], "O43": [1.65, 5.54, 2.61], "O44": [7.63, 1.1, 8.89], "O45": [7.4, 4.0, 7.93], "O46": [3.64, 5.94, 1.58], "O47": [0.39, 12.24, 8.94], "O48": [6.81, 3.52, 5.24], "O49": [5.11, 5.43, 5.17], "O50": [10.19, 3.73, 7.6], "O51": [8.99, 2.66, 10.37], "O52": [10.46, 3.65, 5.08], "O53": [4.62, 2.68, 5.79], "O54": [3.1, 7.26, 5.18], "O55": [4.35, 1.15, 11.2], "O56": [5.33, 8.9, 7.7], "O57": [0.48, 11.11, 0.58], "O58": [2.15, -0.59, 2.12], "O59": [1.9, 2.61, -0.04], "O60": [2.14, 3.74, 8.69], "O61": [1.23, 8.68, 4.12], "O62": [7.28, 10.46, 4.15], "O63": [7.04, 4.73, 10.56], "O64": [3.84, 1.41, 2.5], "O65": [6.16, 7.8, 1.01], "O66": [2.97, 0.69, 8.67], "O67": [1.38, 2.88, 2.81], "O68": [6.01, 9.84, 10.01], "O69": [10.43, 4.32, 0.96], "O70": [8.49, 10.78, 0.35], "O71": [8.93, 7.05, 7.67], "O72": [0.64, 8.7, 7.35], "O73": [0.51, 8.13, 1.46], "O74": [8.61, 9.6, 9.19], "O75": [5.5, 6.5, 3.01], "O76": [8.98, 7.48, 10.52], "O77": [10.68, 6.4, 4.44], "O78": [6.57, 1.85, 3.04], "O79": [4.28, 3.85, 0.23], "O80": [2.4, 4.37, 4.91], "O81": [1.57, 5.08, 10.73], "O82": [3.95, 5.31, 7.51], "O83": [3.97, 3.81, 2.96], "O84": [7.83, 7.12, 3.82], "O85": [8.25, 5.44, 5.61], "O86": [5.99, 8.08, 5.23], "O87": [9.84, 10.76, 3.3], "O88": [0.06, 11.17, 6.43], "O89": [6.11, -0.6, 1.78], "O90": [9.62, 6.34, 2.04], "O91": [6.39, 6.3, 7.3], "O92": [4.21, 6.37, 10.19], "O93": [3.28, 7.69, 8.19], "O94": [6.61, 7.43, 9.67], "O95": [6.91, 2.36, 0.45], "O96": [5.85, 0.65, 6.95], "O97": [9.22, 1.97, 2.02], "O98": [1.09, 7.4, 10.07], "O99": [8.2, 1.56, 5.74], "O100": [6.47, 4.42, 1.95], "O101": [8.0, 9.49, 6.66], "O102": [0.52, 9.84, 9.56], "O103": [8.29, 8.94, 2.13], "O104": [1.32, 5.94, 7.26], "O105": [1.69, 0.76, 4.18], "O106": [2.78, 10.13, 6.31], "O107": [4.37, 9.18, 3.05], "O108": [5.03, 2.86, 8.65], "F109": [5.28, 9.62, 5.86]}}, "gap_in_hse06_ev": 5.63, "gap_in_r2scan_ev": 4.49, "levels": [{"charges": "0/−1", "above_valence_edge_in_hse06_ev": 1.05, "below_conduction_edge_in_hse06_ev": 4.58, "above_valence_edge_in_r2scan_ev": 0.4, "notes_on_hse06": ["Here the spin changes on the atoms beside the F, and hardly on the F itself."]}], "vertical_levels": [{"from_charge": "0", "to_charge": "−1", "above_valence_edge_in_hse06_ev": 2.74, "below_conduction_edge_in_hse06_ev": 2.9}], "states_in_hse06": [{"charge": "0", "unpaired_electrons": 1, "carriers": "on or beside the defect", "lowest_of_the_charges_tried_at_fermi_levels": "below 1.05 eV", "formation_energy_in_hse06_ev": -0.44, "formation_energy_in_r2scan_ev": -0.81, "bonds_of_the_added_F": "Hf at 2.10, Hf at 2.10 Å", "atoms_with_most_spin": [{"atom": "O86", "spin": 0.58, "from_the_added_atom_angstrom": 2.3, "bonds": "Hf at 2.06, Hf at 2.20, Hf at 2.28 Å"}, {"atom": "O84", "spin": 0.37, "from_the_added_atom_angstrom": 4.3, "bonds": "Hf at 2.09, Hf at 2.15, Hf at 2.18, Hf at 2.65 Å"}], "unpaired_electrons_tried_in_either_method": [1], "starts": {"HSE06": 1, "r²SCAN": 12}, "largest_force_ev_per_angstrom": 0.02, "relaxed_positions_of_atoms_that_moved_over_0.15_angstrom": {"Hf15": [10.06, 8.12, 3.03], "Hf31": [8.09, 7.42, 5.94], "O54": [3.01, 6.97, 5.24], "O56": [5.51, 8.74, 7.7], "O76": [9.11, 7.6, 10.6], "O86": [6.27, 7.91, 5.1], "O106": [2.63, 10.36, 6.33], "F109": [4.32, 8.99, 5.49]}}, {"charge": "−1", "unpaired_electrons": 0, "lowest_of_the_charges_tried_at_fermi_levels": "above 1.05 eV", "formation_energy_in_hse06_ev": 0.62, "formation_energy_in_r2scan_ev": -0.41, "correction_included_in_hse06_ev": 0.02, "bonds_of_the_added_F": "Hf at 2.07, Hf at 2.09 Å", "unpaired_electrons_tried_in_either_method": [0], "starts": {"HSE06": 1, "r²SCAN": 8}, "largest_force_ev_per_angstrom": 0.013, "relaxed_positions_of_atoms_that_moved_over_0.15_angstrom": {"Hf31": [8.04, 7.47, 5.85], "O54": [2.99, 6.94, 5.23], "O56": [5.47, 8.77, 7.72], "O82": [3.83, 5.23, 7.46], "O84": [7.96, 7.09, 3.73], "O86": [6.22, 7.84, 5.21], "O88": [-0.08, 11.25, 6.54], "O91": [6.28, 6.16, 7.41], "O106": [2.56, 10.39, 6.32], "F109": [4.21, 9.0, 5.5]}}]}